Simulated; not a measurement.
{"formula": "Rb4IrO6", "space_group": "R-3c", "property": "band gap", "method": {"name": "HSE06, without phonons or spin–orbit coupling", "program": "The DFT code (and the DFT code for the ground state's spin–orbit coupling)", "known_error": "In our one test on a magnet of a 4d or 5d metal HSE06's gap was about 2 eV wider than the measured one, and in 44 magnetic insulators of 3d metals it missed by 0.7 eV on average."}, "notes": ["HSE06 with spin–orbit coupling isn't set up here for magnets.", "Spin–orbit coupling, which is left out, may change this gap.", "An atomic sphere holds only a third to three quarters of a 4d or 5d ion's spin.", "Coordinates of k are in the reciprocal axes of the conventional cell.", "The remaining notes are on the crystal's structure and ground state.", "The ground state's two gaps alone don't show whether spin–orbit coupling has inverted the bands.", "Without a U, r²SCAN can turn an insulating oxide or halide with moments into a metal.", "The magnetic orders were compared without spin–orbit coupling, which is strong on Ir, and can change which is lowest.", "r²SCAN can give a metal moments that are too large, or that the real one lacks, and can choose the wrong order."], "caution": "Some of these results are doubtful; see the notes after them.", "values": {"band_gap_eV": 1.33, "gap_type": "direct", "valence_top_at": "zone-boundary point k = (0, 0.5, 1)", "conduction_bottom_at": "zone-boundary point k = (0, 0.5, 1)", "least_direct_gap_eV": 1.33, "band_gap_with_spin_orbit_eV": null, "sizes_of_the_largest_moments_within_atomic_spheres_μB": {"O": 0.37, "Ir": 0.29}}, "structure": {"cell": {"a": 10.463, "c": 13.44}, "sites": [["Rb", "6a", 0, 0, 0.25], ["Rb", "18e", 0.3574, 0, 0.25], ["Ir", "6b", 0, 0, 0], ["O", "36f", 0.0146, 0.1535, 0.4188]], "relaxed_in": "r²SCAN", "starting_structure": "a calculated one from the Alexandria database"}, "ground_state": {"method": "r²SCAN", "program": "The DFT code, and the DFT code for spin–orbit coupling, in r²SCAN's locally collinear form", "energy_above_hull_meV_per_atom": 22, "band_gap_eV": 0.0, "band_gap_with_spin_orbit_eV": 0.17, "magnetic_order": "ferromagnetic", "kind_of_order_is_decided_in_this_method": false}, "notes_on_the_results": {"notes": ["Both edges belong to the majority spin.", "HSE06 can hold up moments and open a false gap in a compound of a 4d or 5d metal that is really a metal, as many ruthenates and molybdates are.", "The structure was relaxed as a metal's, since r²SCAN leaves it no gap.", "The remaining notes are on the crystal's structure and ground state.", "The magnetic order is undecided, since the lowest states are too close to rank with confidence.", "A distortion to a lower symmetry strains the crystal by up to 0.5% and shifts atoms by up to 0.04 Å, which is averaged out in the structure that is given.", "The ground state's Fermi level lies about 0.2 eV above a gap of about 0.3 eV, with 2 electrons between them for every 22 atoms.", "The run with the coupling has a gap of 0.17 eV, and the ground state has none without it, where one under 0.05 eV counts as none. The run with the coupling was started afresh, and also from larger moments. The starts ended within 0.1 meV per atom of each other, and the first is given. With the coupling, single spins ended up to 82° from their starting order and axis, so its changes include that.", "With spin–orbit coupling, Ir's spin density can point many ways within each atom, and r²SCAN has no unique form for that. The run with it takes the locally collinear form, which follows the spin's direction at each point. The gap and Ir's spin can depend strongly on that choice, and on the code. The projected form, which is the DFT code's default and takes only the spin along one axis, tends to give narrower gaps, and the multicollinear form wider ones. None is known to be the most accurate."]}, "run_times": {"this_property": ["HSE06 single point with band energies, 2 runs (22 atoms, 45 k-points, bands at 5 k-points, spin-polarised): 2.1 to 2.3 min each on 32 vCPUs (Intel Xeon)."]}}